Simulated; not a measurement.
{"pair": "In–Pb", "atomic_numbers": [49, 82], "series": ["Short-range repulsion between In and another atom", "Short-range repulsion between Pb and another atom"], "about": "The energy of two neutral atoms as they're pushed together, over that of the separate atoms in the same method. It sets how an ion scatters and slows in plasma etching, sputtering and implantation. Each value is that of the lowest electronic state found with the nuclei at rest. A real collision can be too fast to stay in that state, and can eject electrons, and in a solid the neighbours change the last few eV.", "method": "All-electron calculations in PySCF, spin-unrestricted, with scalar relativity (spin-free X2C), Gaussian nuclei, density fitting and no spin–orbit coupling. The basis is Dyall's uncontracted all-electron triple-zeta one, to which we added even-tempered diffuse functions, and d and f functions in its gaps. It has no counterpoise correction. Of the functionals, r²SCAN is the main one, and only ωB97M-V has a term for dispersion.", "search": "At each distance r²SCAN searched the spins and the numbers of filled σ, π, δ and φ orbitals, in the like double-zeta basis, with real orbitals and the symmetry C2v. It moved one electron at a time, tried the neighbouring distances' configurations and orbitals, and tried opposite spins on the two atoms. The other methods ranked up to twelve of its configurations within 2 eV of its lowest, in that basis. Its own lowest few and each of theirs were then run in the triple-zeta basis, where each method gives its lowest. They all start from r²SCAN's orbitals, so they can miss a state that it puts higher or lacks, as where Hartree–Fock would part the two spins further, or slide into another of the same symmetry. No solution's stability was tested, so one may be a saddle point, and too high. For each free atom, up to eight within 2 eV were run in every method. A d-block atom was also run from every high-spin filling of its s and d orbitals, and of their hybrids. Under about 100 eV, Hartree–Fock then made a like search of its own for the pair, and gives the lower of its two results. MP2 and CCSD(T) weren't run on that search's states.", "correlated_methods": "CCSD(T) is unrestricted MP2 in the triple-zeta basis, plus the difference between CCSD(T) and MP2 in the double-zeta one, without its highest empty orbitals. For the pair it's the lowest over the configurations that are lowest in r²SCAN, ωB97M-V or MP2. A run with an amplitude over 0.6 has broken down, and isn't counted, for the pair or for an atom. CCSD(T) also needs the same Hartree–Fock determinant in both bases. So under 100 eV it isn't given where a jump in the difference between their MP2 correlation energies suggests otherwise, as at about 0.2% of points. MP2 and CCSD(T) correlate the outer 27 of the 131 electrons, and are given only at distances where a gap still lies between those and the rest. In MP2 tests of four heavy pairs that freeze shallow shells, that raised the repulsion by up to 4% at 20 to 110 eV, and by up to 16% at a few eV.", "formulas": "ZBL, Kr–C and Molière aren't calculations of this pair. They're the general screened Coulomb formulas that simulators of sputtering and implantation use, with the last two on Firsov's screening length, as in SDTrimSP's manual (Mutzke et al., report IPP 2019-02).", "numerical_checks": "A sample of 89 pairs was searched again, about twice as widely. Atoms with open d shells are the hardest to search, and there is one such atom in 39 of those pairs, and two in 14. Of the sample's 1845 distances, the second search was over 0.05 eV lower at 5 (at worst by 0.08 eV, for Mg–La at 2.2 Å, or 4% of its energy of 2.11 eV), and the first at 4 (at worst by 0.12 eV, for Br–Zr at 2 Å, or 7.1% of its energy of -1.67 eV). At 24 test geometries of 12 pairs, a much finer grid, exact integrals on the same density, and dropping fewer nearly dependent functions each moved r²SCAN's repulsion by at most 0.004 eV, and at most 0.7%.", "lab_check": "This sort of pair hasn't been checked against measurements, which we have only for pairs of noble gases. Pairs of noble gases missed our check against 26 curves of 14 pairs, which were fitted to the scattering of fast beams between 1954 and 1974, and mostly come from one review (Leonas, Sov. Phys. Usp. 15, 266 (1973)). At the middles of those curves, from 0.4 to 78 eV, r²SCAN's closest approach is off by a mean 5.4% (the mark was 5%, the signed mean is +3.7% and the worst 13%), CCSD(T)'s by 5.4% and the ZBL formula's by 9.7%. In its changes between pairs, of a mean 0.61 Å, r²SCAN is off by 21% (the mark was a third), with the right sign in 219 of the 222 over 0.1 Å.", "doubts": ["All the methods lack spin–orbit coupling, which is strong in Pb. In rough tests of six pairs with W, Pt, Pb or Bi (smeared r²SCAN without spin, in the double-zeta basis), it raised the repulsion by 8 to 48% at 2 to 5 eV, and moved it by up to 5% near 35 eV, and by at most 0.6% over 200 eV. So the last few eV are probably too low, and the free atom's spin needn't be the real one's."], "free_atoms_in_r²SCAN": {"In": {"spin": 1, "highest_filled_level_eV": -3.06}, "Pb": {"spin": 2, "highest_filled_level_eV": -4.2}}, "energies_eV": [{"distance_Å": 0.4, "r²SCAN": 8751.3, "LDA": 8727.9, "PBE0": 8745.2, "ωB97M-V": 8750.2, "Hartree–Fock": 8762.9, "ZBL": 9554.4, "Kr–C": 8253.2, "Molière": 10035.2}, {"distance_Å": 0.45, "r²SCAN": 6132.2, "LDA": 6112.5, "PBE0": 6127.7, "ωB97M-V": 6131.9, "Hartree–Fock": 6144.0, "ZBL": 6723.8, "Kr–C": 5730.5, "Molière": 7236.9}, {"distance_Å": 0.5, "r²SCAN": 4450.3, "LDA": 4433.2, "PBE0": 4446.9, "ωB97M-V": 4450.6, "Hartree–Fock": 4463.0, "ZBL": 4840.8, "Kr–C": 4069.7, "Molière": 5297.1}, {"distance_Å": 0.6, "r²SCAN": 2510.8, "LDA": 2497.3, "PBE0": 2508.8, "ωB97M-V": 2512.2, "Hartree–Fock": 2524.8, "ZBL": 2645.1, "Kr–C": 2164.9, "Molière": 2929.6}, {"distance_Å": 0.7, "r²SCAN": 1458.8, "LDA": 1447.8, "PBE0": 1457.4, "ωB97M-V": 1460.4, "Hartree–Fock": 1471.8, "ZBL": 1523.9, "Kr–C": 1214.4, "Molière": 1669.4}, {"distance_Å": 0.8, "r²SCAN": 873.9, "LDA": 865.5, "PBE0": 873.0, "ωB97M-V": 875.2, "Hartree–Fock": 883.7, "ZBL": 913.4, "Kr–C": 707.1, "Molière": 971.6}, {"distance_Å": 0.9, "r²SCAN": 544.5, "LDA": 538.0, "PBE0": 543.9, "ωB97M-V": 545.5, "Hartree–Fock": 552.0, "MP2": 546.6, "CCSD(T)": 548.0, "ZBL": 565.2, "Kr–C": 422.9, "Molière": 574.5}, {"distance_Å": 1.0, "r²SCAN": 347.9, "LDA": 342.6, "PBE0": 347.6, "ωB97M-V": 349.0, "Hartree–Fock": 355.2, "MP2": 349.2, "CCSD(T)": 350.8, "ZBL": 359.3, "Kr–C": 257.9, "Molière": 344.0}, {"distance_Å": 1.1, "r²SCAN": 224.6, "LDA": 220.3, "PBE0": 224.5, "ωB97M-V": 225.5, "Hartree–Fock": 230.8, "MP2": 225.0, "CCSD(T)": 226.5, "ZBL": 233.9, "Kr–C": 159.6, "Molière": 208.1}, {"distance_Å": 1.2, "r²SCAN": 145.6, "LDA": 142.1, "PBE0": 145.5, "ωB97M-V": 146.2, "Hartree–Fock": 150.2, "MP2": 145.5, "CCSD(T)": 146.6, "ZBL": 155.5, "Kr–C": 99.82, "Molière": 126.9}, {"distance_Å": 1.3, "r²SCAN": 94.23, "LDA": 91.4, "PBE0": 94.21, "ωB97M-V": 94.72, "Hartree–Fock": 97.9, "MP2": 93.73, "CCSD(T)": 94.75, "ZBL": 105.4, "Kr–C": 62.99, "Molière": 77.92}, {"distance_Å": 1.4, "r²SCAN": 61.09, "LDA": 58.76, "PBE0": 61.16, "ωB97M-V": 61.54, "Hartree–Fock": 64.23, "MP2": 60.48, "CCSD(T)": 61.38, "ZBL": 72.7, "Kr–C": 40.02, "Molière": 48.14}, {"distance_Å": 1.5, "r²SCAN": 39.69, "LDA": 37.71, "PBE0": 39.83, "ωB97M-V": 40.13, "Hartree–Fock": 42.53, "MP2": 39.07, "CCSD(T)": 39.88, "ZBL": 50.95, "Kr–C": 25.58, "Molière": 29.89}, {"distance_Å": 1.6, "r²SCAN": 25.74, "LDA": 24.02, "PBE0": 25.92, "ωB97M-V": 26.17, "Hartree–Fock": 28.39, "MP2": 25.16, "CCSD(T)": 25.9, "ZBL": 36.21, "Kr–C": 16.43, "Molière": 18.64}, {"distance_Å": 1.8, "r²SCAN": 10.47, "LDA": 9.095, "PBE0": 10.67, "ωB97M-V": 10.86, "Hartree–Fock": 12.85, "MP2": 10.1, "CCSD(T)": 10.62, "ZBL": 18.95, "Kr–C": 6.857, "Molière": 7.335}, {"distance_Å": 2.0, "r²SCAN": 3.691, "LDA": 2.553, "PBE0": 3.88, "ωB97M-V": 4.052, "Hartree–Fock": 5.667, "MP2": 3.596, "CCSD(T)": 3.861, "ZBL": 10.31, "Kr–C": 2.899, "Molière": 2.922}, {"distance_Å": 2.2, "r²SCAN": 0.551, "LDA": -0.271, "PBE0": 0.719, "ωB97M-V": 0.925, "Hartree–Fock": 1.912, "MP2": 0.455, "CCSD(T)": 0.791, "ZBL": 5.766, "Kr–C": 1.238, "Molière": 1.176}, {"distance_Å": 2.4, "r²SCAN": -1.117, "LDA": -1.69, "PBE0": -0.958, "ωB97M-V": -0.737, "Hartree–Fock": 0.085, "MP2": -1.122, "CCSD(T)": -0.87, "ZBL": 3.295, "Kr–C": 0.533, "Molière": 0.477}, {"distance_Å": 2.6, "r²SCAN": -1.837, "LDA": -2.319, "PBE0": -1.687, "ωB97M-V": -1.445, "Hartree–Fock": -0.762, "MP2": -1.77, "CCSD(T)": -1.588, "ZBL": 1.912, "Kr–C": 0.231, "Molière": 0.195}], "closest_approach": {"about": "The turning point of a head-on collision with that energy in the centre-of-mass frame, by interpolating each method's energies.", "values": [{"energy_eV": 1, "distance_Å": {"r²SCAN": 2.162, "LDA": 2.091, "PBE0": 2.176, "ωB97M-V": 2.193, "Hartree–Fock": 2.282, "MP2": 2.153, "CCSD(T)": 2.182, "ZBL": 2.844, "Kr–C": 2.251, "Molière": 2.236}, "formulas'_errors_in_%_of_r²SCAN's_distance": {"ZBL": 31.6, "Kr–C": 4.1, "Molière": 3.4}, "of_the_methods_but_Hartree–Fock": {"spread_in_%_of_r²SCAN's_distance": 4.7, "against_ZBL": "all stop the atoms closer together"}}, {"energy_eV": 3, "distance_Å": {"r²SCAN": 2.033, "LDA": 1.979, "PBE0": 2.043, "ωB97M-V": 2.053, "Hartree–Fock": 2.126, "MP2": 2.029, "CCSD(T)": 2.043, "ZBL": 2.434, "Kr–C": 1.992, "Molière": 1.994}, "formulas'_errors_in_%_of_r²SCAN's_distance": {"ZBL": 19.7, "Kr–C": -2.0, "Molière": -1.9}, "of_the_methods_but_Hartree–Fock": {"spread_in_%_of_r²SCAN's_distance": 3.6, "against_ZBL": "all stop the atoms closer together"}}, {"energy_eV": 10, "distance_Å": {"r²SCAN": 1.81, "LDA": 1.782, "PBE0": 1.814, "ωB97M-V": 1.818, "Hartree–Fock": 1.863, "MP2": 1.802, "CCSD(T)": 1.813, "ZBL": 2.01, "Kr–C": 1.713, "Molière": 1.733}, "formulas'_errors_in_%_of_r²SCAN's_distance": {"ZBL": 11.1, "Kr–C": -5.3, "Molière": -4.2}, "of_the_methods_but_Hartree–Fock": {"spread_in_%_of_r²SCAN's_distance": 2.0, "against_ZBL": "all stop the atoms closer together"}}, {"energy_eV": 30, "distance_Å": {"r²SCAN": 1.565, "LDA": 1.551, "PBE0": 1.566, "ωB97M-V": 1.568, "Hartree–Fock": 1.586, "MP2": 1.56, "CCSD(T)": 1.566, "ZBL": 1.657, "Kr–C": 1.464, "Molière": 1.499}, "formulas'_errors_in_%_of_r²SCAN's_distance": {"ZBL": 5.9, "Kr–C": -6.4, "Molière": -4.2}, "of_the_methods_but_Hartree–Fock": {"spread_in_%_of_r²SCAN's_distance": 1.1, "against_ZBL": "all stop the atoms closer together"}}, {"energy_eV": 100, "distance_Å": {"r²SCAN": 1.286, "LDA": 1.28, "PBE0": 1.286, "ωB97M-V": 1.287, "Hartree–Fock": 1.295, "MP2": 1.285, "CCSD(T)": 1.288, "ZBL": 1.314, "Kr–C": 1.2, "Molière": 1.249}, "formulas'_errors_in_%_of_r²SCAN's_distance": {"ZBL": 2.1, "Kr–C": -6.7, "Molière": -2.9}, "of_the_methods_but_Hartree–Fock": {"spread_in_%_of_r²SCAN's_distance": 0.6, "against_ZBL": "all stop the atoms closer together"}}, {"energy_eV": 300, "distance_Å": {"r²SCAN": 1.034, "LDA": 1.03, "PBE0": 1.034, "ωB97M-V": 1.034, "Hartree–Fock": 1.039, "MP2": 1.034, "CCSD(T)": 1.036, "ZBL": 1.041, "Kr–C": 0.969, "Molière": 1.027}, "formulas'_errors_in_%_of_r²SCAN's_distance": {"ZBL": 0.7, "Kr–C": -6.2, "Molière": -0.6}, "of_the_methods_but_Hartree–Fock": {"spread_in_%_of_r²SCAN's_distance": 0.6, "against_ZBL": "all stop the atoms closer together"}}, {"energy_eV": 1000, "distance_Å": {"r²SCAN": 0.773, "LDA": 0.771, "PBE0": 0.773, "ωB97M-V": 0.773, "Hartree–Fock": 0.775, "ZBL": 0.782, "Kr–C": 0.735, "Molière": 0.795}, "formulas'_errors_in_%_of_r²SCAN's_distance": {"ZBL": 1.1, "Kr–C": -4.9, "Molière": 2.8}, "of_the_methods_but_Hartree–Fock": {"spread_in_%_of_r²SCAN's_distance": 0.3, "against_ZBL": "all stop the atoms closer together"}}, {"energy_eV": 3000, "distance_Å": {"r²SCAN": 0.568, "LDA": 0.567, "PBE0": 0.568, "ωB97M-V": 0.568, "Hartree–Fock": 0.569, "ZBL": 0.578, "Kr–C": 0.547, "Molière": 0.596}, "formulas'_errors_in_%_of_r²SCAN's_distance": {"ZBL": 1.8, "Kr–C": -3.7, "Molière": 4.9}, "of_the_methods_but_Hartree–Fock": {"spread_in_%_of_r²SCAN's_distance": 0.2, "against_ZBL": "all stop the atoms closer together"}}]}, "momentum_transfer_cross_section": {"about": "The classical scattering integral of 1 − cos θ over the impact area, at that energy in the centre-of-mass frame, by our own quadrature. A calculated curve counts only where it's positive, so the pair's attraction is left out. The nuclear stopping is the energy that the moving atom loses to one at rest, integrated over the impact area, and so is that area times half its loss in a head-on collision. It's for the elements' mean masses, and leaves out electronic stopping.", "values": [{"energy_eV": 100, "area_Å²": {"r²SCAN": 5.88, "LDA": 5.82, "PBE0": 5.88, "ωB97M-V": 5.89, "Hartree–Fock": 5.96, "MP2": 5.86, "CCSD(T)": 5.89, "ZBL": 6.21, "Kr–C": 5.09, "Molière": 5.45}, "formulas'_errors_in_%_of_r²SCAN's_area": {"ZBL": 5.7, "Kr–C": -13.5, "Molière": -7.3}, "nuclear_stopping": {"In on Pb": {"energy_in_the_laboratory_eV": 155, "eV_Å²": {"r²SCAN": 419.0, "ZBL": 443.0}}, "Pb on In": {"energy_in_the_laboratory_eV": 280, "eV_Å²": {"r²SCAN": 757.0, "ZBL": 800.0}}}}, {"energy_eV": 300, "area_Å²": {"r²SCAN": 3.91, "LDA": 3.88, "PBE0": 3.91, "ωB97M-V": 3.91, "Hartree–Fock": 3.95, "MP2": 3.91, "CCSD(T)": 3.92, "ZBL": 3.97, "Kr–C": 3.4, "Molière": 3.77}, "formulas'_errors_in_%_of_r²SCAN's_area": {"ZBL": 1.5, "Kr–C": -13.0, "Molière": -3.6}, "nuclear_stopping": {"In on Pb": {"energy_in_the_laboratory_eV": 466, "eV_Å²": {"r²SCAN": 836.0, "ZBL": 849.0}}, "Pb on In": {"energy_in_the_laboratory_eV": 841, "eV_Å²": {"r²SCAN": 1510.0, "ZBL": 1530.0}}}}, {"energy_eV": 1000, "area_Å²": {"r²SCAN": 2.26, "LDA": 2.25, "PBE0": 2.26, "ωB97M-V": 2.27, "Hartree–Fock": 2.28, "ZBL": 2.3, "Kr–C": 2.02, "Molière": 2.33}, "formulas'_errors_in_%_of_r²SCAN's_area": {"ZBL": 1.4, "Kr–C": -10.6, "Molière": 3.1}, "nuclear_stopping": {"In on Pb": {"energy_in_the_laboratory_eV": 1554, "eV_Å²": {"r²SCAN": 1610.0, "ZBL": 1640.0}}, "Pb on In": {"energy_in_the_laboratory_eV": 2805, "eV_Å²": {"r²SCAN": 2910.0, "ZBL": 2960.0}}}}, {"energy_eV": 3000, "area_Å²": {"r²SCAN": 1.27, "LDA": 1.26, "PBE0": 1.27, "ωB97M-V": 1.27, "Hartree–Fock": 1.27, "ZBL": 1.3, "Kr–C": 1.16, "Molière": 1.37}, "formulas'_errors_in_%_of_r²SCAN's_area": {"ZBL": 2.5, "Kr–C": -8.6, "Molière": 8.3}, "nuclear_stopping": {"In on Pb": {"energy_in_the_laboratory_eV": 4662, "eV_Å²": {"r²SCAN": 2720.0, "ZBL": 2780.0}}, "Pb on In": {"energy_in_the_laboratory_eV": 8414, "eV_Å²": {"r²SCAN": 4900.0, "ZBL": 5020.0}}}}]}, "electronic_states": {"about": "In r²SCAN. The screening is the energy as a share of the bare nuclei's repulsion. The spin is the excess of electrons with one spin over those with the other, or 2S. Where S² is well over S(S + 1), the determinant mixes several spin states, and its spin needn't be the true ground state's. Other methods' spins are given where their lowest configuration's differs. A dipole is positive if the second atom's end is. The next configuration's energy is over the lowest's, and is given only where one that was run lies within 1 eV. It has to differ in its numbers of σ, π, δ or φ electrons, or of doubly filled orbitals.", "values": [{"distance_Å": 0.4, "screening": 0.0605, "electrons": "46 σ, 53 π, 24 δ, 8 φ", "spin": 1, "S²": 0.79, "highest_filled_level_eV": -3.99, "dipole_D": 0.5, "next_configuration_eV": 0.62, "starts_tried": 13}, {"distance_Å": 0.45, "screening": 0.0477, "electrons": "46 σ, 53 π, 24 δ, 8 φ", "spin": 1, "S²": 0.76, "highest_filled_level_eV": -2.86, "dipole_D": 0.49, "next_configuration_eV": 0.17, "starts_tried": 13}, {"distance_Å": 0.5, "screening": 0.0385, "electrons": "46 σ, 52 π, 25 δ, 8 φ", "spin": 1, "S²": 0.75, "highest_filled_level_eV": -2.84, "dipole_D": 3.01, "next_configuration_eV": 0.59, "starts_tried": 13}, {"distance_Å": 0.6, "screening": 0.026, "electrons": "46 σ, 53 π, 25 δ, 7 φ", "spin": 3, "S²": 3.76, "highest_filled_level_eV": -3.05, "dipole_D": 1.3, "next_configuration_eV": 0.65, "starts_tried": 30}, {"distance_Å": 0.7, "screening": 0.0176, "electrons": "46 σ, 56 π, 25 δ, 4 φ", "spin": 1, "S²": 0.76, "highest_filled_level_eV": -2.52, "dipole_D": 0.14, "next_configuration_eV": 0.95, "starts_tried": 13}, {"distance_Å": 0.8, "screening": 0.0121, "electrons": "47 σ, 56 π, 24 δ, 4 φ", "spin": 1, "S²": 0.75, "highest_filled_level_eV": -1.58, "dipole_D": -0.27, "next_configuration_eV": 0.07, "starts_tried": 10}, {"distance_Å": 0.9, "screening": 0.00847, "electrons": "47 σ, 56 π, 24 δ, 4 φ", "spin": 1, "S²": 0.75, "highest_filled_level_eV": -1.54, "dipole_D": -6.34, "next_configuration_eV": 0.66, "starts_tried": 8}, {"distance_Å": 1.0, "screening": 0.00601, "electrons": "47 σ, 56 π, 24 δ, 4 φ", "spin": 1, "S²": 0.75, "highest_filled_level_eV": -2.85, "dipole_D": -1.26, "starts_tried": 7}, {"distance_Å": 1.1, "screening": 0.00427, "electrons": "47 σ, 56 π, 24 δ, 4 φ", "spin": 1, "S²": 0.76, "highest_filled_level_eV": -5.93, "dipole_D": -0.05, "starts_tried": 7}, {"distance_Å": 1.2, "screening": 0.00302, "electrons": "47 σ, 56 π, 24 δ, 4 φ", "spin": 1, "S²": 0.76, "highest_filled_level_eV": -6.08, "dipole_D": -0.16, "next_configuration_eV": 0.42, "starts_tried": 6}, {"distance_Å": 1.3, "screening": 0.00212, "electrons": "48 σ, 55 π, 24 δ, 4 φ", "spin": 1, "S²": 0.76, "highest_filled_level_eV": -5.77, "dipole_D": 0.18, "next_configuration_eV": 0.64, "starts_tried": 6}, {"distance_Å": 1.4, "screening": 0.00148, "electrons": "48 σ, 55 π, 24 δ, 4 φ", "spin": 1, "S²": 0.76, "highest_filled_level_eV": -5.43, "dipole_D": 0.13, "starts_tried": 8}, {"distance_Å": 1.5, "screening": 0.00103, "electrons": "48 σ, 55 π, 24 δ, 4 φ", "spin": 1, "S²": 0.76, "highest_filled_level_eV": -5.18, "dipole_D": 0.01, "starts_tried": 9}, {"distance_Å": 1.6, "screening": 0.000712, "electrons": "48 σ, 55 π, 24 δ, 4 φ", "spin": 1, "S²": 0.76, "highest_filled_level_eV": -5.0, "dipole_D": -0.12, "starts_tried": 10}, {"distance_Å": 1.8, "screening": 0.000326, "electrons": "48 σ, 55 π, 24 δ, 4 φ", "spin": 1, "S²": 0.76, "highest_filled_level_eV": -4.71, "dipole_D": -0.37, "starts_tried": 11}, {"distance_Å": 2.0, "screening": 0.000128, "electrons": "48 σ, 55 π, 24 δ, 4 φ", "spin": 1, "S²": 0.76, "highest_filled_level_eV": -4.46, "dipole_D": -0.61, "spin_in_other_methods": {"Hartree–Fock": 3}, "next_configuration_eV": 0.41, "starts_tried": 14}, {"distance_Å": 2.2, "screening": 2.09e-05, "electrons": "49 σ, 54 π, 24 δ, 4 φ", "spin": 3, "S²": 3.76, "highest_filled_level_eV": -4.26, "dipole_D": 0.01, "spin_in_other_methods": {"LDA": 1}, "next_configuration_eV": 0.15, "starts_tried": 15}, {"distance_Å": 2.4, "screening": -4.63e-05, "electrons": "49 σ, 54 π, 24 δ, 4 φ", "spin": 3, "S²": 3.76, "highest_filled_level_eV": -4.46, "dipole_D": -0.21, "next_configuration_eV": 0.59, "starts_tried": 14}, {"distance_Å": 2.6, "screening": -8.26e-05, "electrons": "49 σ, 54 π, 24 δ, 4 φ", "spin": 3, "S²": 3.76, "highest_filled_level_eV": -4.59, "dipole_D": -0.5, "next_configuration_eV": 0.93, "starts_tried": 14}]}, "convergence_with_the_basis": [{"distance_Å": 0.6, "r²SCAN_eV": {"double_zeta": 2545.9, "triple_zeta": 2510.8, "quadruple_zeta": 2496.6}, "triple_over_quadruple_in_%": 0.6}, {"distance_Å": 1.0, "r²SCAN_eV": {"double_zeta": 355.2, "triple_zeta": 347.9, "quadruple_zeta": 346.2}, "triple_over_quadruple_in_%": 0.5}, {"distance_Å": 1.6, "r²SCAN_eV": {"double_zeta": 26.24, "triple_zeta": 25.74, "quadruple_zeta": 25.57}, "triple_over_quadruple_in_%": 0.7}, {"distance_Å": 2.0, "r²SCAN_eV": {"double_zeta": 3.792, "triple_zeta": 3.691, "quadruple_zeta": 3.622}, "triple_over_quadruple_in_%": 1.9}], "against_VASP": {"about": "How close VASP's PAW files can come. These are other runs than those above: r²SCAN without spin and with Fermi smearing of 0.3 eV, for the pair and its atoms, so that both codes treat spin and occupations alike. The values are free energies. VASP had its PBE-made files, a cubic box of 11 Å and the stated cutoff. Its error is against PySCF with all electrons, and includes those of its frozen cores, its overlapping spheres, its cutoff and its box, and that of PySCF's basis. The box's reached 3.5% in tests with Cs, at 3 eV. VASP's error is given as a percentage only where the all-electron repulsion is over 3 eV. A null is a run that didn't converge or finish, as VASP's may not where its spheres overlap far.", "values": [{"distance_Å": 1.1, "all_electrons_eV": 225.1, "VASP_eV": {"In and Pb at 400 eV": 61.46, "In_d and Pb_d at 400 eV": 88.85, "In_sv_GW and Pb_sv_GW at 900 eV": 227.0}, "error_in_%": {"In and Pb at 400 eV": -72.7, "In_d and Pb_d at 400 eV": -60.5, "In_sv_GW and Pb_sv_GW at 900 eV": 0.8}}, {"distance_Å": 1.2, "all_electrons_eV": 145.7, "VASP_eV": {"In and Pb at 400 eV": 49.61, "In_d and Pb_d at 400 eV": 64.53, "In_sv_GW and Pb_sv_GW at 900 eV": 143.7}, "error_in_%": {"In and Pb at 400 eV": -65.9, "In_d and Pb_d at 400 eV": -55.7, "In_sv_GW and Pb_sv_GW at 900 eV": -1.4}}, {"distance_Å": 1.3, "all_electrons_eV": 94.25, "VASP_eV": {"In and Pb at 400 eV": 39.53, "In_d and Pb_d at 400 eV": 49.14, "In_sv_GW and Pb_sv_GW at 900 eV": 92.5}, "error_in_%": {"In and Pb at 400 eV": -58.1, "In_d and Pb_d at 400 eV": -47.9, "In_sv_GW and Pb_sv_GW at 900 eV": -1.9}}, {"distance_Å": 1.4, "all_electrons_eV": 61.13, "VASP_eV": {"In and Pb at 400 eV": 30.93, "In_d and Pb_d at 400 eV": 38.0, "In_sv_GW and Pb_sv_GW at 900 eV": 60.45}, "error_in_%": {"In and Pb at 400 eV": -49.4, "In_d and Pb_d at 400 eV": -37.8, "In_sv_GW and Pb_sv_GW at 900 eV": -1.1}}, {"distance_Å": 1.5, "all_electrons_eV": 39.73, "VASP_eV": {"In and Pb at 400 eV": 23.61, "In_d and Pb_d at 400 eV": 28.87, "In_sv_GW and Pb_sv_GW at 900 eV": 39.58}, "error_in_%": {"In and Pb at 400 eV": -40.6, "In_d and Pb_d at 400 eV": -27.3, "In_sv_GW and Pb_sv_GW at 900 eV": -0.4}}, {"distance_Å": 1.6, "all_electrons_eV": 25.78, "VASP_eV": {"In and Pb at 400 eV": 17.45, "In_d and Pb_d at 400 eV": 21.14, "In_sv_GW and Pb_sv_GW at 900 eV": 25.76}, "error_in_%": {"In and Pb at 400 eV": -32.3, "In_d and Pb_d at 400 eV": -18.0, "In_sv_GW and Pb_sv_GW at 900 eV": 0.0}}, {"distance_Å": 1.8, "all_electrons_eV": 10.49, "VASP_eV": {"In and Pb at 400 eV": 8.352, "In_d and Pb_d at 400 eV": 9.972, "In_sv_GW and Pb_sv_GW at 900 eV": 10.49}, "error_in_%": {"In and Pb at 400 eV": -20.4, "In_d and Pb_d at 400 eV": -5.0, "In_sv_GW and Pb_sv_GW at 900 eV": 0.0}}, {"distance_Å": 2.0, "all_electrons_eV": 3.693, "VASP_eV": {"In and Pb at 400 eV": 3.047, "In_d and Pb_d at 400 eV": 3.721, "In_sv_GW and Pb_sv_GW at 900 eV": 3.672}, "error_in_%": {"In and Pb at 400 eV": -17.5, "In_d and Pb_d at 400 eV": 0.8, "In_sv_GW and Pb_sv_GW at 900 eV": -0.6}}, {"distance_Å": 2.2, "all_electrons_eV": 0.617, "VASP_eV": {"In and Pb at 400 eV": 0.38, "In_d and Pb_d at 400 eV": 0.633, "In_sv_GW and Pb_sv_GW at 900 eV": 0.599}}, {"distance_Å": 2.4, "all_electrons_eV": -0.782, "VASP_eV": {"In and Pb at 400 eV": -0.866, "In_d and Pb_d at 400 eV": -0.782, "In_sv_GW and Pb_sv_GW at 900 eV": -0.793}}]}, "run_times": ["a free atom's levels in PySCF, in r²SCAN and then Hartree–Fock, to choose its frozen core, 2 runs (1 atoms): 3 to 9 s each on 16 vCPUs (AMD EPYC).", "all-electron runs of a free atom in PySCF: a search of its configurations in r²SCAN, and then LDA, PBE0, ωB97M-V, Hartree–Fock, MP2 and CCSD(T), 2 runs (1 atoms): 30 to 84 s each on 16 vCPUs (AMD EPYC).", "all-electron runs of the pair at each distance in PySCF: a search of its configurations in r²SCAN, and then LDA, PBE0, ωB97M-V, Hartree–Fock, MP2 and CCSD(T) (2 atoms): 8,149 s on 32 vCPUs (AMD EPYC).", "a search of the pair's configurations, in all-electron Hartree–Fock in PySCF (2 atoms): 4,165 s on 32 vCPUs (AMD EPYC).", "all-electron r²SCAN single points without spin in PySCF, of the pair and its atoms (2 atoms): 384 s on 16 vCPUs (Intel Xeon)."]}